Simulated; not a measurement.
{"film": "amorphous InGaZnO₄", "guest": "Ca", "method": "Plane-wave PAW DFT in our DFT code, at Γ, in fixed periodic cells with one added atom of the guest. Many starts were proposed by a learned potential, and r²SCAN found every structure here, with a cutoff of 330 eV, coarse grids and a held total spin. Energies are single points at those structures, with a free spin and the program's search for lower electronic states, in r²SCAN, r²SCAN+rVV10 and PBEsol at 570 eV, and in HSE06 and DD-PBE0 at 510 eV. (The cutoffs are smooth, and the program's warnings quote their upper ends, 10% higher.) Another method may prefer another site, spin or path than r²SCAN's. DD-PBE0 is PBE0 with 1/ε∞ of exact exchange, here 0.25. A full shell with a wide gap was tested for a magnetic state only in r²SCAN. There is no spin–orbit coupling, and no thermal or zero-point term. A cell's highest filled and lowest empty Kohn–Sham levels are given where they lie at the guest, shifted for its images, which can put them outside the gap.", "cells": "The film is modelled by 6 periodic cells, with no surface, which were chosen from 8 for a low energy and a wide gap. First the learned potential PET-MAD-S 1.6 quenched them from the melt at a median rate of about 60 K/ps, with springs to keep hot anions from pairing. r²SCAN, in an earlier build of our DFT code, then aged each by keeping whichever of over 100 local disturbances lowered it, and r²SCAN+rVV10 relaxed it to zero stress. This record uses 3 of them.", "check_against_measurements": "We found no measured energy of solution or charge level to check these against. Ten ions' bonds in silica, two silicate glasses and As₂Se₃ were a mean of 3.7% from those in X-ray absorption, and mostly too long, which missed our mark of 3%. The measured ions have compensating charges nearby, which these lack, and six are in a glass of another composition.", "known_errors": "Cells scatter by a median 0.14 eV, and in 10 trials another seed's first search moved the stablest energy by a mean of 0.15 eV (each about 6% of a typical one), and at worst by 0.65 eV. In cells four times as large, 9 energies at charge +1 moved by a mean of 0.02 eV (about 1%), 16 at +2 by 0.10 eV (2%), and 10 at higher charges by 0.25 eV (5%), and at worst by 0.53 eV. About a tenth of charged sites have a potential that is centred away from the guest, and can be further off. VASP's r²SCAN, at the same structures, differed from 21 energies of solution by a mean of 0.04 eV (1.5%). A search twice as hard found a site over 0.1 eV lower for 16 of 81 charges, and ended that much higher for 3. Real films have rarer and deeper sites, and other defects, than a few small cells do, and their density may differ.", "film_alone": {"atoms_in_a_cell": {"Ga": 15, "In": 15, "O": 60, "Zn": 15}, "density_g_per_cm3": 6.12, "r²SCAN_permittivity_at_Γ_as_a_median_of_three_cells": {"static": 12.6, "optical": 3.97}, "gap_at_Γ_eV": {"r²SCAN": 1.51, "r²SCAN+rVV10": 1.47, "PBEsol": 0.96, "HSE06": 2.66, "DD-PBE0": 3.38}}, "definitions": "An energy of solution is that of moving one atom from its own crystal (fcc Ca, relaxed in each semilocal method on a dense mesh), or from the vacuum, to the lowest site found in a cell. Any electrons go to or from the middle of that method's gap. A real contact sets another Fermi level, and each eV higher adds the charge × 1 eV, so a negative energy needn't mean that the metal dissolves. A charge is the whole cell's, and needn't be the guest's oxidation state. Its images are corrected by Kumagai and Oba's scheme. Charges from 0 to +2 were tried. A learned potential relaxed over 100 starts in a cell, in its voids and its bonds, and at each charge r²SCAN relaxed the lowest few and some others. In cell 1 r²SCAN also started from low sites found there for Pb, Ag and Co. In cell 2 r²SCAN also started from low sites found there for Cd, Ag and Pt. In cell 3 r²SCAN also started from low sites found there for Cd, Au and Pb. The guest replaces no atom, so a slow reaction with the film could end lower. A charge has values only if r²SCAN leaves no loose electron, hole or spin in the film in at least half of the cells, though the film's own bonds may take up or give a pair of electrons. A level under 0 or over the gap lies in a band. Two of the film's atoms count as bonded up to 0.33 Å over their covalent radii's sum, unless both are Si, Ge, B or P and they share two or more N, O or C neighbours. A bond is listed as broken or made only if their distance also changes by over 0.5 Å, and a metal's contacts with metals, Si or Ge aren't listed.", "stablest_charge_at_mid-gap": {"r²SCAN": "+2", "r²SCAN+rVV10": "+2", "PBEsol": "+2", "HSE06": "+2", "DD-PBE0": "+2"}, "its_mean_energy_of_solution_eV": {"from_its_crystal": {"r²SCAN": -6.26, "r²SCAN+rVV10": -6.52, "PBEsol": -6.23}, "from_the_free_atom": {"r²SCAN": -8.36, "r²SCAN+rVV10": -8.75, "PBEsol": -8.34, "HSE06": -8.35, "DD-PBE0": -8.44}}, "methods_agree_on": {"the_sign_from_its_crystal": true, "the_sign_from_the_free_atom": true}, "by_charge": {"+2": {"mean_from_its_crystal_eV": {"r²SCAN": -6.26, "r²SCAN+rVV10": -6.52, "PBEsol": -6.23}, "mean_from_the_free_atom_eV": {"r²SCAN": -8.36, "r²SCAN+rVV10": -8.75, "PBEsol": -8.34, "HSE06": -8.35, "DD-PBE0": -8.44}, "r²SCAN_lowest_sites": {"cell 1": {"from_its_crystal_eV": -6.09, "charge_correction_in_that_eV": 0.6, "film's_bonds_changed": {"broken": {"Ga–O": 1, "In–O": 3, "Zn–O": 1}, "made": {"Ga–O": 1, "In–O": 3, "Zn–O": 1}}, "neighbours_Å": "O 2.27, O 2.37, O 2.39, O 2.58, O 2.59, O 2.81", "guest's_Bader_charge_e": 1.63, "cell's_moment_μB": 0, "atoms_within_3.6_Å_of_the_guest_xyz": "O 1.56 -0.88 1.39; O -1.91 -0.01 1.41; O 1.01 0.97 -1.93; O 0.84 -2.05 -1.31; O 1.39 2.15 0.40; O -1.91 2.03 -0.40; Zn 2.06 0.97 1.80; O -2.73 -0.84 -1.17; O -1.47 -2.59 1.20; Ga -2.80 -1.49 0.63; Ga -2.71 0.96 -1.63; In 2.42 -2.38 0.18; Zn -1.19 0.71 3.16; In 2.11 -0.76 -2.65; Ga 2.14 2.44 -1.37; O 0.72 1.24 3.23"}, "cell 2": {"from_its_crystal_eV": -6.42, "charge_correction_in_that_eV": 0.78, "film's_bonds_changed": {"broken": {"Ga–O": 2, "In–O": 7, "Zn–O": 8}, "made": {"Ga–O": 2, "In–O": 10, "Zn–O": 6}}, "neighbours_Å": "O 2.25, O 2.27, O 2.28, O 2.30, O 2.49, O 2.63, O 2.98", "guest's_Bader_charge_e": 1.58, "cell's_moment_μB": 0, "atoms_within_3.6_Å_of_the_guest_xyz": "O 0.33 -2.09 0.76; O -1.06 1.82 -0.86; O 2.17 0.61 0.38; O -1.19 1.07 1.65; O -0.81 -1.10 -2.08; O 1.40 0.45 -2.18; Zn -1.97 0.56 -2.07; O -2.71 -1.22 -0.19; In -1.21 -2.73 -0.78; O 1.04 0.12 3.07; Ga 2.52 -0.06 2.05; In 0.45 2.41 -2.23; Ga 0.07 1.70 2.85; Ga -1.88 2.65 0.67; Ga 0.61 -0.87 -3.19; In 3.21 -0.35 -1.33"}, "cell 3": {"from_its_crystal_eV": -6.26, "charge_correction_in_that_eV": 0.4, "film's_bonds_changed": {"broken": {"Ga–O": 5, "Zn–O": 6}, "made": {"Ga–O": 2, "Zn–O": 5}}, "neighbours_Å": "O 2.21, O 2.23, O 2.25, O 2.36, O 3.00, O 3.02", "guest's_Bader_charge_e": 1.6, "cell's_moment_μB": 0, "atoms_within_3.6_Å_of_the_guest_xyz": "O 1.27 1.73 -0.55; O -0.05 0.01 2.23; O -1.73 -1.22 -0.75; O 1.27 -1.96 -0.31; Zn -0.25 -2.27 -1.57; O -1.88 1.73 -1.58; O 2.76 -0.08 1.21; Ga 2.91 1.36 0.10; O -0.97 2.93 0.98; O -2.74 1.05 1.41; Ga -2.46 2.31 0.06; Ga 0.58 3.33 0.09; In -0.99 1.79 2.82; O 0.18 -1.36 -3.22; Zn -1.03 -1.52 3.02; In -3.40 -0.87 0.61"}}}}, "charges_with_no_value": {"0": "In r²SCAN an electron lies in the film, away from the guest, in most or all of the cells.", "+1": "In r²SCAN an electron lies in the film, away from the guest, in most or all of the cells."}, "doubts": ["Some of these results are doubtful; see the notes after them."], "notes_on_the_results": {"doubts": ["At charge +2 in cell 2, the film ends 0.19 eV lower in r²SCAN once the guest is taken out again, and that gain isn't counted."]}, "run_times": ["the guest's starting places, by geometry alone, 3 runs: 9 s each on 4 vCPUs (Intel Xeon).", "relaxations with a learned potential, and not DFT, 18 runs (106 atoms): 5 to 27 s each on one shared H100.", "relaxations at each charge, in r²SCAN at the searches' cutoff, in our DFT code, 3 runs (106 atoms): 426 to 637 s each on 8 vCPUs (AMD EPYC).", "relaxations at each charge, in r²SCAN at the searches' cutoff, in our DFT code, 5 runs (106 atoms): 1 to 154 s each on 4 vCPUs (AMD EPYC 9755, Intel Xeon).", "single points in r²SCAN, then r²SCAN+rVV10, then PBEsol, with the search for lower states, in our DFT code, 6 runs (105 to 106 atoms): 70 to 113 s each on 8 vCPUs (AMD EPYC, AMD EPYC 9755, Intel Xeon).", "single points in HSE06, then DD-PBE0, with the search for lower states, in our DFT code, 3 runs (105 atoms): 19 to 26 s each on one H200.", "relaxations of the film with the guest taken out, in r²SCAN at the searches' cutoff, in our DFT code, 5 runs (105 atoms): 70 to 205 s each on 4 vCPUs (AMD EPYC 9755).", "single points in r²SCAN, with the search for lower states, in our DFT code, 5 runs (105 atoms): 50 to 124 s each on 8 vCPUs (AMD EPYC 9755).", "single points in HSE06, then DD-PBE0, with the search for lower states, in our DFT code, 3 runs (106 atoms): 20 to 22 s each on one H100.", "the free atom in r²SCAN, in our DFT code (1 atoms): 54 s on 8 vCPUs (AMD EPYC).", "the free atom in r²SCAN+rVV10, in our DFT code (1 atoms): 56 s on 8 vCPUs (AMD EPYC).", "the free atom in PBEsol, in our DFT code (1 atoms): 7 s on 8 vCPUs (AMD EPYC).", "the free atom in HSE06, in our DFT code (1 atoms): 33 s on 8 vCPUs (AMD EPYC).", "the free atom in DD-PBE0, in our DFT code (1 atoms): 43 s on 8 vCPUs (AMD EPYC).", "the guest's own crystal, relaxed in r²SCAN, in our DFT code (1 atoms): 35 s on 8 vCPUs (AMD EPYC).", "the guest's own crystal, relaxed in r²SCAN+rVV10, in our DFT code (1 atoms): 47 s on 8 vCPUs (AMD EPYC).", "the guest's own crystal, relaxed in PBEsol, in our DFT code (1 atoms): 14 s on 8 vCPUs (AMD EPYC)."]}